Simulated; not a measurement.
{"formula": "DyMoO4Cl", "space_group": "C2/m", "property": "point defect", "of": {"defect": "interstitial O"}, "method": {"name": "HSE06 supercell at one k-point, with the atoms held where r²SCAN left them after a search in PBEsol, and corrected for its size", "program": "VASP 6.6.1, with our DFT code for the band gap and the permittivities, and pydefect 0.10.1 for the correction"}, "notes": ["Charges from +2 to −2 were calculated, in a supercell of 56 atoms whose images lie 9.9 Å apart. There, at one mean-value k-point, away from Γ, VASP relaxed 16 defect structures with PBEsol, and then, with r²SCAN, the best at each charge that the defect held. A relaxation stops, often at its first step in the second functional, once it is predicted to gain under 4 meV more in the first or 8 meV in the second, and that gain is counted. One that runs out of steps may have up to 50 meV left. The size correction (after Kumagai and Oba) uses a static permittivity of 8.2 to 9.9 by axis.", "Each charge's spin was chosen at a k-point that splits degenerate levels, and in PBEsol unless another came close there, so a higher one may be the true one. Only its likeliest places were calculated, so a lower one may have been missed. Only the nearest neighbours are listed, so longer bonds may be left out.", "The remaining notes are on the crystal's structure and ground state.", "Dy is calculated as trivalent, with its 4f electrons held in the core, so their moment and levels are left out. Its PAW file is pslibrary's, regenerated with an added f projector that was set by agreement with VASP.", "The gap in r²SCAN is usually too narrow, but the 4f levels that are left out, above all Pr's and Tb's, can really lie inside a wide gap, and make the real one narrower still."], "caution": "Some of these results are doubtful; see the notes after them.", "structure": {"cell": {"a": 10.223, "b": 7.224, "c": 6.82, "beta": 107.25}, "sites": [["Dy", "4i", 0.2229, 0, 0.1105], ["Mo", "4i", 0.3625, 0, 0.7315], ["O", "4i", 0.2953, 0, 0.4654], ["O", "4i", 0.4584, 0, 0.2007], ["O", "8j", 0.1997, 0.3106, 0.1529], ["Cl", "4i", 0.0092, 0, 0.7636]], "relaxed_in": "r²SCAN", "starting_structure": "a calculated one from the Materials Project"}, "values": {"host_band_gap_eV": 3.8, "stable_charges": [2, 1, 0, -2], "transition_levels": [{"charges": "+2/+1", "above_valence_band_eV": 0.76, "below_conduction_band_eV": 3.04}, {"charges": "+1/0", "above_valence_band_eV": 0.97, "below_conduction_band_eV": 2.83}, {"charges": "0/-2", "above_valence_band_eV": 2.03, "below_conduction_band_eV": 1.77}]}, "ground_state": {"method": "r²SCAN", "program": "our DFT code", "energy_above_hull_meV_per_atom": 0, "magnetic_order_without_4f_moments": "none"}, "notes_on_the_results": {"notes": ["VASP then ran HSE06 on five of the defect's structures and on the perfect cell, with the atoms held. Those are the states that were stable in r²SCAN or might become so, and the hybrid hasn't tested any other charge. The valence-band top is the perfect cell's highest level, moved by r²SCAN's step from its k-point to the true top, and the gap of 3.8 eV is HSE06's by our DFT code. The 4f electrons of Dy are held in the core, so any band edge, level or trapping that they would bring is left out.", "As the Fermi level rises through the gap, the defect's charge goes from +2 to +1, then 0, then −2. (+2/+1) lies 0.76 eV above the valence-band top and 3.04 eV below the conduction-band bottom. (+1/0) lies 0.97 eV above the valence-band top and 2.83 eV below the conduction-band bottom. (0/−2) lies 2.03 eV above the valence-band top and 1.77 eV below the conduction-band bottom. It takes more than one electron at once (negative U), and there the charge −1 lies 0.63 eV higher.", "Counting from the valence-band top, the study from r²SCAN's energies, in the same gap, has (+2/+1) at 0.54 eV; (+1/0) at 0.91 eV; (0/−2) at 1.91 eV.", "At a charge of −2, it has 1 Mo at 1.79 Å and 1 Dy at 2.25 Å, and one Cl atom has moved 0.7 Å away from it. At a charge of 0, it has 1 Cl at 1.65 Å. At a charge of +1, with one unpaired electron and 69% of the atoms' spin on one O, it has 1 Cl at 1.59 Å. At a charge of +2, it has 2 Cl at 1.70 to 1.76 Å, and one Cl atom has moved 1.6 Å off its site.", "At a charge of +2, HSE06 leaves a force of 0.9 eV/Å, net of any in the perfect cell, on an atom, so that state might gain up to some tenths of an eV by relaxing.", "The charge +1 is stable by only 0.10 eV, which is within this method's error, so it may not be stable at all. In the study in r²SCAN, the last hole at a charge of +2 and +1 is bound hardly more deeply, if at all, than one that traps itself in the perfect crystal, which gains 0.85 eV with its self-interaction avoided. So it may belong or pass to the host, and those charges may not be stable. In such a compound of Mo, HSE06's gap may be too wide as well as too narrow, and the levels' depths err with it."], "on_the_method": {"known_error": "This sort of defect wasn't checked systematically, but donors' levels deeper than 0.1 eV were 0.3 eV from measured ones on average, and anion vacancies' 0.5 eV."}}, "run_times": {"this_property": ["Our DFT code, r²SCAN single point (14 atoms, 48 k-points): 18 s on 4 vCPUs (Intel Xeon).", "Our DFT code, HSE06 single point with band energies (14 atoms, 48 k-points, bands at 5 k-points): 2.0 min on 16 vCPUs (Intel Xeon).", "Our DFT code, r²SCAN single point with band energies (14 atoms, 84 k-points, bands at 4 k-points): 22 s on 4 vCPUs (Intel Xeon).", "Our DFT code, r²SCAN DFPT Γ-point phonons, permittivity and Born charges with their ground state (14 atoms, 48 k-points): 9.4 min on 16 vCPUs (Intel Xeon).", "pydefect, finite-size charge corrections, 19 runs: 2 to 3 s each on 4 vCPUs, summing to 42 s.", "Its runs, timed or not, include those on the perfect crystal, and the semilocal search for the defect's structures."]}}